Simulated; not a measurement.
{"formula": "CaPb4Te5", "space_group": "I4/mmm", "property": "relaxed structure and formation energy", "method": {"name": "r²SCAN+rVV10", "program": "dft"}, "notes": ["A learned potential took the relaxation's first steps, and DFT finished it. No distortion of lower symmetry was looked for, except any that an order of spins or orbitals brings, so the crystal may be unstable against one.", "The values with spin–orbit coupling rest on a further run, with no atom moved. All the others leave it out. In our tests on four compounds of Pb, formation energies lay 0.12 eV per atom below measured enthalpies on average without the coupling, and 0.03 below with it.", "The hull is built from a list of measured and predicted phases of these elements, in the same method. Most of those were relaxed by a learned potential and then loosely by DFT, which in a few left the potential's cell as it was.", "Without spin–orbit coupling, which lowers free atoms of Tl, Pb, Bi and Po, the cohesive energy is too high.", "A label such as Pb1 counts that element's sites, in the structure's order.", "The formation energy is relative to fcc Ca, fcc Pb and trigonal Te.", "Our list of phases has no other structure of this formula, so none was compared.", "Its two gaps alone don't show whether spin–orbit coupling has inverted the bands.", "Without spin–orbit coupling, the gap in r²SCAN+rVV10 of a compound of Pb, Bi or Po can be far wider than the real one, as it is in PbTe and Bi₂Te₃.", "With spin–orbit coupling a gap in r²SCAN+rVV10 is usually too narrow, unless the bands are inverted, so it needn't be nearer the real one than the gap without."], "structure": {"cell": {"a": 4.573, "c": 32.375}, "sites": [["Ca", "2a", 0, 0, 0], ["Pb", "4e", 0, 0, 0.1998], ["Pb", "4e", 0, 0, 0.4002], ["Te", "2b", 0, 0, 0.5], ["Te", "4e", 0, 0, 0.0985], ["Te", "4e", 0, 0, 0.2999]], "relaxed_in": "r²SCAN+rVV10", "before_relaxation": {"source": "a calculated one from the Alexandria database", "space_group": "I4/mmm", "cell": {"a": 4.615, "c": 32.67}, "sites": [["Ca", "2a", 0, 0, 0], ["Pb", "4e", 0, 0, 0.1997], ["Pb", "4e", 0, 0, 0.4006], ["Te", "2b", 0, 0, 0.5], ["Te", "4e", 0, 0, 0.0985], ["Te", "4e", 0, 0, 0.3]]}}, "values": {"formation_energy_eV_per_atom": -0.77, "energy_above_hull_meV_per_atom": 6, "cohesive_energy_eV_per_atom": 3.48, "band_gap_eV": 1.27, "gap_is_direct": true, "least_direct_gap_eV": 1.27, "density_g_per_cm3": 7.39, "volume_Å3_per_atom": 33.85, "magnetic_order": "none", "formation_energy_with_spin_orbit_eV_per_atom": -0.692, "band_gap_with_spin_orbit_eV": 0.35, "least_direct_gap_with_spin_orbit_eV": 0.35, "dimensions_of_bonding": 3, "is_polar": false, "nearest_neighbours_Å": {"Ca–Te": 3.19, "Pb–Te": 3.23}, "neighbours": {"Ca": "6 Te (2 at 3.19 and 4 at 3.23 Å) [CaTe₆ octahedron]", "Pb1": "6 Te (4 at 3.23, 1 at 3.24 and 1 at 3.28 Å) [PbTe₆ octahedron]", "Pb2": "6 Te (5 at 3.23 and 1 at 3.25 Å) [PbTe₆ octahedron]", "Te1": "2 Pb at 3.23 Å and 4 Ca at 3.23 Å", "Te2": "1 Ca at 3.19 Å and 5 Pb (4 at 3.23 and 1 at 3.28 Å)", "Te3": "6 Pb (4 at 3.23, 1 at 3.24 and 1 at 3.25 Å)"}, "lowest_mixture_of_other_formulas": [{"formula": "PbTe", "space_group": "Fm-3m", "share_of_atoms": 0.8, "formation_energy_eV_per_atom": -0.489, "structure_is_from": "the Materials Project"}, {"formula": "CaTe", "space_group": "Fm-3m", "share_of_atoms": 0.2, "formation_energy_eV_per_atom": -1.927, "structure_is_from": "the Materials Project"}], "energy_above_that_mixture_meV_per_atom": 6}, "notes_on_the_results": {"notes": ["Through its 6 Te, Ca shares edges with 4 Ca and 8 Pb, and corners with 4 Ca (Ca–Te–Ca 180°) and 2 Pb. Through its 6 Te, Pb1 shares edges with 12 Pb, and corners with 1 Ca and 5 Pb (Pb–Te–Pb 180°). Through its 6 Te, Pb2 shares edges with 4 Ca and 8 Pb, and corners with 6 Pb (Pb–Te–Pb 179 to 180°).", "The relaxed crystal is itself among the listed phases, one from Alexandria.", "No moments survive from a start with parallel spins.", "The band gap is direct, at a point near k = (0.47, 0, 0.04). Here k is in the reciprocal axes of the conventional cell."], "on_the_method": {"known_error": "On compounds with a large volume per atom in our tests, it missed measured formation enthalpies by 0.06 eV per atom and volumes by 1.7% on average. Its competing phases and elements may have used any of our builds. Put on one zero, their energies agreed within 0.13 meV per atom in nine of ten, but about one magnetic run in fifty ended in another state."}}, "run_times": {"relaxation_and_ground_state": ["The learned potential PET-MAD, first guess at the structure, which DFT may not use (10 atoms): 13 s on 4 vCPUs (AMD EPYC).", "r²SCAN+rVV10 single point, 3 runs (10 atoms): from 6 s (25 k-points) to 17 s (25 k-points, spin-polarised) on 4 vCPUs, summing to 36 s.", "r²SCAN+rVV10 relaxation (10 atoms, 25 k-points, 5 steps): 13 s on 4 vCPUs (AMD EPYC).", "r²SCAN+rVV10 single point with band energies, 2 runs (10 atoms, 25 k-points): 6 s (bands at 61 k-points) and 8 s (bands at 50 k-points) on 16 vCPUs (AMD EPYC).", "r²SCAN+rVV10 single point with band energies, 2 runs (10 atoms, 25 k-points): 9 s (bands at 15 k-points) and 10 s (bands at 22 k-points) on 4 vCPUs (AMD EPYC).", "r²SCAN+rVV10+SOC single point with band energies, 2 runs (10 atoms, 25 k-points): 12 s (bands at 11 k-points) and 19 s (with a search for the band edges over many further k-points) on 16 vCPUs (Intel Xeon).", "Together these used 17 vCPU-minutes."]}}